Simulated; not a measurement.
{"case": "C in place of As or P at the interface of In₀.₅Ga₀.₅As on InP(001)", "method": "The results below are calculated by density functional theory, and not measured. Each follows the name of its functional. The learned potential PET-MAD relaxed 72 starting structures. From its lowest and displacements of the best, r²SCAN in our DFT code (PAW, 500 eV, Gaussian smearing of 0.1 eV) relaxed 18 to 0.02 eV/Å on a shifted 3×3 k-mesh, and gave the listed sites' values on 7×7. The cell keeps the clean superlattice's size. HSE06, also in our DFT code, ran on the whole cell at r²SCAN's structures. Its value is its difference from r²SCAN on 2×2, added to r²SCAN's. Taking that on 2×2 with another shift instead moves the energies and shifts that are given by up to 0.01 eV. For 1 of HSE06's sites our DFT code warned that a state with a gap or unpaired electrons might lie lower, which wasn't pursued. Band edges are the bulk crystal's in the same functional, placed in the cell by the potential at its atoms. For the lower density, only each region's lowest site, and any undistorted rival of a distorted one, were relaxed again by r²SCAN in a wider cell, with spin where they had it and values on 4×4. The meshes leave a change of under about 0.03 eV between the densities unresolved. A site has spin only where a moment is given. Nothing has spin–orbit coupling.", "check_against_measurements": "Eight partition energies, of B, P and As between Si or Ge and SiGe and of Be and Zn at junctions on GaAs and InP, were compared with values worked out from measured concentrations, after scaling to the measured alloy where that differed. r²SCAN had the preferred side right in all eight and missed them by 0.05 eV (root mean square), and HSE06 by 0.07 eV, against 0.12 eV for guessing no preference. Arsenic was tested only against Ge, and the values on Si are means over two ordered alloys, of which that with 25% Ge gave P no preference. No measurement tested the segregation energies to the interface itself, the shifts, the offsets, any interstitial, any other dopant or host, or any other sort of junction.", "numerical_checks": "In 13 cases at such junctions, r²SCAN single points in VASP came within 0.02 eV of our DFT code's for one segregation energy each and any shift, and a finer k-mesh moved those by up to 0.02 eV. A longer search found no lower site for that energy. In eight more, with Li, Na, Cu, Br, Tl, Pb, Sc and Cd, r²SCAN in VASP came within 0.03 eV.", "limits": "This is one ordered interface at 0 K, with one dopant atom in each cell. It has no steps, dislocations, vacancies, clusters or second phases, which can dominate a real sample, and nothing tests whether so much of the dopant would dissolve.", "interface": "Calculated figures here are r²SCAN's, unless another method is named. The cell is a coherent (001) superlattice of 28 Å of InP and 31 Å of In₀.₅Ga₀.₅As, in the zinc-blende structure, at r²SCAN's lattice constant of InP (a = 5.907 Å). The In₀.₅Ga₀.₅As is stretched by 0.3% in the plane. The In₀.₅Ga₀.₅As is an ordered stand-in for the random alloy, in which every As has two In and two Ga neighbours. Its cations have the CuAu order, along an axis in the interface's plane. At both interfaces the InP ends in In, which bonds to As. The atoms and the period were relaxed in r²SCAN from the ideal lattice's sites. No intermixed or stepped interface was tried, and there are no dislocations.", "definitions": "The segregation energy is that of the cell with C on the lowest site found at the interface, less that with it on the lowest found in one side's interior, both in place of As or P. It is negative where the dopant prefers the interface, which reaches from about 5.4 Å under the boundary to 3.0 Å over it. The boundary is the height at which InP, below, meets In₀.₅Ga₀.₅As. The energies in sites count from that lowest site at the interface. Every cell is neutral and has one dopant, so in an interior too the dopants form a sheet. Its carriers can pass to the other side, 1 to 2 nm away, so that reference isn't a bulk crystal's at a set Fermi level. The shift is the rise that the dopant gives to the bands of In₀.₅Ga₀.₅As against those of InP, from the electrostatic potential at each side's deep atoms, followed along its slope to the boundary. Only one of the cell's two interfaces is doped. An offset is the edge of In₀.₅Ga₀.₅As less that of InP. Sites that replace different atoms are compared at the chemical potentials that the crystals InP, InAs and GaAs set. It wasn't tried in place of In or Ga or as an interstitial, where it may lie lower.", "dopant_density_in_1e14_per_cm2": 1.43, "segregation_energy_eV": {"from the interior of InP": {"r2SCAN": -0.22, "HSE06": -0.26}, "from the interior of In₀.₅Ga₀.₅As": {"r2SCAN": 0.08, "HSE06": 0.09}}, "band_offset_shift_eV": {"r2SCAN": null, "HSE06": null}, "lowest_site_at_the_interface": {"relaxed_in": "r2SCAN", "place": "the first atomic layer of In₀.₅Ga₀.₅As", "sort": "in place of As", "height_over_the_boundary_A": 0.8, "neighbours": "1 Ga at 2.02 Å and 3 In at 2.24 to 2.25 Å", "replaces_atom": 77}, "partition_energy_eV": {"inside In₀.₅Ga₀.₅As less inside InP": {"r2SCAN": -0.3, "HSE06": -0.35}}, "band_offsets_eV": {"r2SCAN": {"clean": {"valence": 0.36, "conduction": -0.4}}, "HSE06": {"clean": {"valence": 0.4, "conduction": -0.36}}}, "at_a_lower_density_in_r2SCAN": {"dopant_density_in_1e14_per_cm2": 0.72, "segregation_energy_eV": {"from the interior of InP": -0.24, "from the interior of In₀.₅Ga₀.₅As": 0.07}, "band_offset_shift_eV": null, "neighbours_at_the_interface": "1 Ga at 2.01 Å and 3 In at 2.23 to 2.24 Å"}, "sites": [{"relaxed_in": "r2SCAN", "place": "the interior of InP", "sort": "in place of P", "height_over_the_boundary_A": -14.1, "neighbours": "4 In at 2.23 Å", "replaces_atom": 37, "counts_as_the_interface": false, "energy_eV": {"r2SCAN": 0.22, "HSE06": 0.26}}, {"relaxed_in": "r2SCAN", "place": "the sixth atomic layer of InP", "sort": "in place of P", "height_over_the_boundary_A": -8.2, "neighbours": "4 In at 2.23 Å", "replaces_atom": 53, "counts_as_the_interface": false, "energy_eV": {"r2SCAN": 0.2}}, {"relaxed_in": "r2SCAN", "place": "the fourth atomic layer of InP", "sort": "in place of P", "height_over_the_boundary_A": -5.2, "neighbours": "4 In at 2.23 Å", "replaces_atom": 61, "counts_as_the_interface": true, "energy_eV": {"r2SCAN": 0.16}, "band_offset_shift_eV": {"r2SCAN": null}}, {"relaxed_in": "r2SCAN", "place": "the second atomic layer of InP", "sort": "in place of P", "height_over_the_boundary_A": -2.3, "neighbours": "4 In at 2.22 to 2.24 Å", "replaces_atom": 69, "counts_as_the_interface": true, "energy_eV": {"r2SCAN": 0.1, "HSE06": 0.12}, "band_offset_shift_eV": {"r2SCAN": null, "HSE06": null}}, {"relaxed_in": "r2SCAN", "place": "the first atomic layer of In₀.₅Ga₀.₅As", "sort": "in place of As", "height_over_the_boundary_A": 0.8, "neighbours": "1 Ga at 2.02 Å and 3 In at 2.24 to 2.25 Å", "replaces_atom": 77, "counts_as_the_interface": true, "energy_eV": {"r2SCAN": 0.0, "HSE06": 0.0}, "band_offset_shift_eV": {"r2SCAN": null, "HSE06": null}}, {"relaxed_in": "r2SCAN", "place": "the interior of In₀.₅Ga₀.₅As", "sort": "in place of As", "height_over_the_boundary_A": 15.4, "neighbours": "2 Ga at 2.04 Å and 2 In at 2.25 Å", "replaces_atom": 117, "counts_as_the_interface": false, "energy_eV": {"r2SCAN": -0.08, "HSE06": -0.09}}], "change_in_an_electrons_potential_energy": {"about": "In r²SCAN, with the dopant on that lowest site: the median over the other atoms in slices of 4 Å, against the deep atoms of InP.", "height_over_the_boundary_A": [-26, -22, -19, -14, -10, -6, -2, 2, 6, 10, 14, 18, 22, 26, 29], "eV": [-0.1, -0.07, -0.04, 0.0, 0.06, 0.11, 0.22, 0.2, 0.0, -0.11, -0.15, -0.16, -0.16, -0.14, -0.12]}, "why_null": ["For r²SCAN's shift, HSE06's shift, the lower density's shift and a shift in sites: the doped cell has a partly filled band or bent bands, so that the shift depends on where it's read."], "structures": {"about": "Cartesian positions in Å, both relaxed in r²SCAN. The doped one has the lowest site at the interface, and began from PET-MAD's relaxed structure. Atoms count from 1.", "cell": [[8.3534, 0.0, 0.0], [0.0, 8.3534, 0.0], [0.0, 0.0, 59.037]], "boundary_z": 28.12, "clean": ["In 0.000 0.000 0.768", "In 4.177 4.177 0.768", "In 4.176 0.000 0.716", "In 0.000 4.177 0.716", "P 2.101 0.021 2.221", "P 6.277 4.197 2.221", "P 6.252 -0.022 2.221", "P 2.076 4.154 2.221", "In 2.088 2.088 3.721", "In 6.265 6.264 3.720", "In 2.088 6.264 3.679", "In 6.265 2.088 3.679", "P 4.186 2.090 5.176", "P 0.010 6.267 5.176", "P 4.166 6.262 5.176", "P -0.011 2.085 5.176", "In 0.000 -0.001 6.656", "In 4.176 4.176 6.656", "In 4.176 -0.001 6.651", "In 0.000 4.176 6.650", "P 2.089 0.001 8.130", "P 6.266 4.178 8.130", "P 6.264 -0.003 8.130", "P 2.087 4.174 8.130", "In 2.088 2.087 9.609", "In 6.265 6.264 9.609", "In 2.088 6.264 9.604", "In 6.264 2.088 9.604", "P 4.177 2.088 11.083", "P 0.001 6.264 11.083", "P 4.175 6.264 11.083", "P -0.002 2.087 11.083", "In -0.001 -0.001 12.560", "In 4.176 4.176 12.560", "In 4.176 -0.001 12.560", "In 0.000 4.176 12.560", "P 2.088 -0.001 14.037", "P 6.264 4.176 14.037", "P 6.265 -0.001 14.037", "P 2.088 4.176 14.037", "In 2.088 2.088 15.514", "In 6.264 6.264 15.514", "In 2.088 6.264 15.514", "In 6.264 2.088 15.514", "P 4.176 2.087 16.990", "P -0.001 6.263 16.990", "P 4.176 6.265 16.990", "P 0.000 2.089 16.990", "In -0.001 -0.001 18.465", "In 4.176 4.176 18.465", "In 4.176 -0.001 18.469", "In -0.001 4.176 18.469", "P 2.085 -0.002 19.944", "P 6.262 4.175 19.944", "P 6.267 0.001 19.944", "P 2.090 4.178 19.944", "In 2.087 2.088 21.418", "In 6.264 6.265 21.418", "In 2.088 6.265 21.423", "In 6.264 2.088 21.423", "P 4.173 2.078 22.897", "P -0.004 6.255 22.897", "P 4.178 6.275 22.898", "P 0.002 2.098 22.898", "In -0.001 0.000 24.353", "In 4.175 4.177 24.353", "In 4.176 0.000 24.395", "In -0.001 4.177 24.395", "P 2.066 -0.012 25.853", "P 6.242 4.165 25.853", "P 6.285 0.013 25.853", "P 2.109 4.189 25.853", "In 2.088 2.089 27.306", "In 6.264 6.266 27.306", "In 2.088 6.266 27.358", "In 6.265 2.089 27.358", "As 4.150 1.977 28.914", "As -0.026 6.154 28.914", "As 4.202 6.379 28.914", "As 0.026 2.202 28.914", "In -0.002 0.001 30.340", "In 4.175 4.178 30.341", "Ga 4.175 0.001 30.397", "Ga -0.001 4.178 30.397", "As 2.157 -0.106 31.833", "As 6.334 4.071 31.833", "As 6.193 0.108 31.834", "As 2.017 4.284 31.834", "In 2.087 2.089 33.274", "In 6.263 6.266 33.274", "Ga 2.087 6.266 33.320", "Ga 6.264 2.090 33.320", "As 4.248 2.003 34.763", "As 0.071 6.180 34.763", "As 4.103 6.353 34.763", "As -0.073 2.176 34.763", "In -0.001 0.001 36.225", "In 4.175 4.178 36.225", "Ga 4.176 0.001 36.231", "Ga -0.001 4.178 36.231", "As 2.169 -0.085 37.693", "As 6.346 4.092 37.693", "As 6.182 0.087 37.693", "As 2.005 4.264 37.694", "In 2.087 2.089 39.156", "In 6.264 6.266 39.156", "Ga 2.087 6.266 39.161", "Ga 6.264 2.089 39.162", "As 4.258 2.006 40.624", "As 0.081 6.183 40.624", "As 4.094 6.350 40.624", "As -0.083 2.173 40.624", "In -0.001 0.001 42.090", "In 4.176 4.178 42.090", "Ga 4.175 0.001 42.090", "Ga -0.001 4.178 42.090", "As 2.171 -0.082 43.555", "As 6.347 4.094 43.555", "As 6.181 0.084 43.555", "As 2.004 4.261 43.555", "In 2.088 2.089 45.021", "In 6.264 6.266 45.021", "Ga 2.088 6.266 45.021", "Ga 6.265 2.089 45.021", "As 4.260 2.006 46.486", "As 0.083 6.183 46.486", "As 4.093 6.348 46.487", "As -0.084 2.171 46.487", "In -0.001 0.000 47.954", "In 4.176 4.177 47.954", "Ga 4.176 0.000 47.950", "Ga -0.001 4.177 47.950", "As 2.174 -0.081 49.417", "As 6.350 4.095 49.417", "As 6.178 0.083 49.417", "As 2.002 4.259 49.417", "In 2.088 2.089 50.886", "In 6.265 6.266 50.885", "Ga 2.088 6.265 50.879", "Ga 6.265 2.089 50.880", "As 4.263 2.015 52.348", "As 0.086 6.192 52.348", "As 4.090 6.338 52.348", "As -0.087 2.161 52.348", "In 0.000 0.000 53.837", "In 4.177 4.176 53.837", "Ga 4.176 0.000 53.791", "Ga 0.000 4.176 53.791", "As 2.195 -0.071 55.278", "As 6.372 4.106 55.278", "As 6.158 0.070 55.277", "As 1.981 4.247 55.277", "In 2.088 2.088 56.770", "In 6.265 6.265 56.770", "Ga 2.088 6.264 56.714", "Ga 6.265 2.088 56.714", "As 4.289 2.114 58.197", "As 0.112 6.291 58.197", "As 4.064 6.239 58.197", "As -0.112 2.062 58.197"], "doped": ["In -0.002 -0.006 0.769", "In 4.175 4.171 0.769", "In 4.175 -0.006 0.718", "In -0.002 4.171 0.718", "P 2.099 0.014 2.227", "P 6.275 4.190 2.227", "P 6.251 -0.029 2.227", "P 2.074 4.148 2.227", "In 2.086 2.080 3.737", "In 6.262 6.257 3.737", "In 2.086 6.257 3.696", "In 6.262 2.080 3.696", "P 4.184 2.082 5.198", "P 0.007 6.258 5.197", "P 4.164 6.253 5.198", "P -0.012 2.077 5.198", "In -0.003 -0.010 6.687", "In 4.174 4.167 6.687", "In 4.174 -0.010 6.683", "In -0.003 4.167 6.682", "P 2.086 -0.009 8.166", "P 6.263 4.169 8.166", "P 6.261 -0.013 8.166", "P 2.084 4.164 8.166", "In 2.084 2.078 9.654", "In 6.262 6.254 9.656", "In 2.084 6.254 9.652", "In 6.262 2.078 9.650", "P 4.174 2.077 11.132", "P -0.003 6.254 11.137", "P 4.172 6.253 11.134", "P -0.005 2.077 11.134", "In -0.004 -0.010 12.623", "In 4.172 4.164 12.620", "In 4.172 -0.011 12.619", "In -0.004 4.164 12.623", "P 2.085 -0.010 14.102", "P 6.259 4.163 14.103", "P 6.259 -0.010 14.102", "P 2.086 4.162 14.103", "In 2.088 2.076 15.593", "In 6.258 6.253 15.586", "In 2.085 6.253 15.586", "In 6.255 2.076 15.593", "P 4.171 2.074 17.084", "P -0.005 6.252 17.062", "P 4.172 6.253 17.069", "P -0.005 2.076 17.068", "In -0.006 -0.015 18.549", "In 4.171 4.171 18.564", "In 4.171 -0.021 18.569", "In -0.006 4.166 18.551", "P 2.072 -0.024 20.039", "P 6.265 4.171 20.038", "P 6.269 -0.022 20.040", "P 2.076 4.172 20.037", "In 2.079 2.074 21.508", "In 6.285 6.249 21.544", "In 2.058 6.249 21.546", "In 6.262 2.075 21.513", "P 4.168 2.068 22.974", "P -0.007 6.237 23.074", "P 4.172 6.258 22.984", "P -0.004 2.084 22.991", "In -0.003 0.028 24.510", "In 4.170 4.163 24.447", "In 4.171 -0.014 24.476", "In -0.003 4.114 24.560", "P 2.096 0.025 25.968", "P 6.207 4.087 25.975", "P 6.247 0.043 25.966", "P 2.136 4.104 25.981", "In 2.364 2.049 27.565", "In 6.220 6.245 27.328", "In 2.124 6.247 27.375", "In 5.992 2.052 27.597", "C 4.159 1.979 28.896", "As -0.029 6.163 28.901", "As 4.195 6.373 28.971", "As 0.018 2.204 28.846", "In 0.003 0.035 30.299", "In 4.173 3.886 30.081", "Ga 4.182 0.333 30.072", "Ga 0.002 4.153 30.334", "As 2.231 -0.043 31.679", "As 6.286 4.066 31.701", "As 6.132 0.168 31.689", "As 2.069 4.272 31.695", "In 2.084 2.106 33.160", "In 6.218 6.296 33.077", "Ga 2.140 6.297 33.124", "Ga 6.276 2.110 33.197", "As 4.254 2.021 34.655", "As 0.072 6.200 34.555", "As 4.106 6.374 34.644", "As -0.072 2.194 34.657", "In 0.006 -0.010 36.072", "In 4.182 4.199 36.101", "Ga 4.184 0.021 36.110", "Ga 0.005 4.223 36.076", "As 2.167 -0.074 37.571", "As 6.359 4.118 37.569", "As 6.198 0.097 37.572", "As 2.004 4.291 37.568", "In 2.086 2.108 39.027", "In 6.271 6.283 39.046", "Ga 2.092 6.284 39.049", "Ga 6.280 2.107 39.036", "As 4.263 2.020 40.503", "As 0.087 6.196 40.524", "As 4.099 6.363 40.520", "As -0.075 2.188 40.518", "In 0.006 0.017 41.991", "In 4.182 4.186 41.985", "Ga 4.181 0.018 41.986", "Ga 0.006 4.190 41.994", "As 2.178 -0.070 43.464", "As 6.352 4.103 43.464", "As 6.186 0.096 43.463", "As 2.013 4.270 43.464", "In 2.093 2.099 44.940", "In 6.268 6.276 44.936", "Ga 2.094 6.276 44.937", "Ga 6.269 2.099 44.939", "As 4.264 2.014 46.413", "As 0.087 6.191 46.409", "As 4.098 6.354 46.411", "As -0.079 2.177 46.412", "In 0.003 0.006 47.889", "In 4.180 4.184 47.890", "Ga 4.180 0.007 47.885", "Ga 0.003 4.184 47.883", "As 2.177 -0.078 49.359", "As 6.354 4.100 49.359", "As 6.183 0.085 49.359", "As 2.005 4.262 49.359", "In 2.090 2.092 50.837", "In 6.267 6.269 50.838", "Ga 2.090 6.268 50.831", "Ga 6.267 2.092 50.831", "As 4.264 2.017 52.306", "As 0.088 6.194 52.307", "As 4.092 6.338 52.306", "As -0.084 2.161 52.306", "In 0.001 0.000 53.805", "In 4.177 4.177 53.805", "Ga 4.177 0.000 53.759", "Ga 0.000 4.177 53.759", "As 2.195 -0.072 55.252", "As 6.372 4.105 55.252", "As 6.159 0.067 55.252", "As 1.982 4.244 55.252", "In 2.088 2.086 56.755", "In 6.264 6.262 56.755", "Ga 2.088 6.262 56.698", "Ga 6.264 2.085 56.698", "As 4.288 2.109 58.188", "As 0.111 6.286 58.188", "As 4.064 6.234 58.188", "As -0.113 2.057 58.188"]}, "run_times": ["r²SCAN relaxation in our DFT code, 19 runs (160 atoms): 236 to 862 s each on 16 vCPUs (AMD EPYC).", "search of the dopant's sites with the learned potential PET-MAD (160 atoms): 152 s on 16 vCPUs (Intel Xeon).", "r²SCAN single point in our DFT code, 12 runs (2 to 160 atoms): 6 to 112 s each on 16 vCPUs (AMD EPYC).", "r²SCAN single point in our DFT code, 13 runs (160 atoms): 191 to 518 s each on 32 vCPUs (AMD EPYC).", "HSE06 single point in our DFT code, 10 runs (160 atoms): 135 to 216 s each on 32 vCPUs (AMD EPYC).", "HSE06 single point in our DFT code, 2 runs (2 atoms): 7 to 9 s each on 16 vCPUs (AMD EPYC).", "HSE06 single point in our DFT code, 3 runs (160 atoms): 10,327 to 10,993 s each on 60 vCPUs (Intel Xeon).", "r²SCAN relaxation in our DFT code, 4 runs (320 atoms): 201 to 613 s each on 32 vCPUs (AMD EPYC).", "r²SCAN single point in our DFT code, 4 runs (320 atoms): 320 to 1,655 s each on 60 vCPUs (AMD EPYC, Intel Xeon).", "r²SCAN band edges of a bulk crystal in our DFT code, 4 runs (2 to 8 atoms): 5 to 19 s each on 16 vCPUs (AMD EPYC).", "HSE06 band edges of a bulk crystal in our DFT code, 2 runs (2 to 8 atoms): 9 to 37 s each on 16 vCPUs (AMD EPYC)."]}